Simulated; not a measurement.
{"formula": "RbInPu2Br8", "space_group": "P2/m", "property": "refractive index and optical absorption", "method": {"name": "r²SCAN+rVV10 by independent particles, moved to HSE06's gap, without excitons, local fields, phonons or spin–orbit coupling", "program": "dft", "known_error": "We have no test on magnets, and in our tests on 54 other crystals with direct gaps over 1.2 eV, it missed the refractive index measured below the gap by 3% on average."}, "notes": ["Spin–orbit coupling, which is left out, splits a partly filled f shell, and may change the gap and this spectrum markedly.", "The onsets share the error of HSE06's gap. We have no test on such magnets, and in our tests on four magnetic dioxides of actinides HSE06 missed the measured gap by 0.3 eV on average.", "The remaining notes are on the crystal's structure and ground state.", "A partly filled 5f shell has several states in r²SCAN, and a calculation can end in one that is up to 0.1 eV per atom above the lowest, with another gap and another ranking of the magnetic orders.", "r²SCAN puts the filled 5f levels of plutonium too high and the empty ones too low, so the real gap may be much wider than r²SCAN's, as it was by 1.5 to 2 eV in our tests of three dioxides.", "With spin–orbit coupling a gap in r²SCAN+rVV10 is usually too narrow, so it needn't be nearer the real one than the gap without.", "r²SCAN+rVV10 can choose the wrong magnetic order, or give one to a crystal that really has none."], "caution": "Some of these results are doubtful; see the notes after them.", "values": {"refractive_index_at_long_wavelengths": 1.85, "electronic_permittivity": 3.42, "refractive_index_at_589_nm": 1.91, "refractive_index_at_589_nm_by_polarisation": {"at 32° from a": 1.83, "along b": 1.9, "at 32° from c": 1.99}, "birefringence_at_long_wavelengths": 0.133, "birefringence_at_589_nm": 0.159, "abbe_number": null, "onset_of_direct_absorption_at_1_per_μm_eV": 2.82, "onset_above_band_gap_eV": 0.24, "onset_of_direct_absorption_at_10_per_μm_eV": 4.98, "direct_absorption_at_589_nm_per_μm": 0, "efficiency_of_an_ideal_solar_cell_0.5_μm_thick_by_direct_absorption_percent": 5.9}, "structure": {"cell": {"a": 6.512, "b": 8.876, "c": 7.89, "beta": 89.73}, "sites": [["Rb", "1a", 0, 0, 0], ["In", "1b", 0, 0.5, 0], ["Pu", "2l", 0.5, 0.2524, 0.5], ["Br", "2m", 0.2519, 0, 0.6216], ["Br", "2n", 0.2479, 0.5, 0.628], ["Br", "4o", 0.2832, 0.2596, 0.193]], "relaxed_in": "r²SCAN+rVV10", "starting_structure": "a calculated one from the Alexandria database"}, "ground_state": {"method": "r²SCAN+rVV10", "program": "dft", "energy_above_hull_meV_per_atom": 85, "magnetic_order": "antiferromagnetic"}, "notes_on_the_results": {"notes": ["Every transition is moved up by 1.56 eV, which makes the least direct gap 2.62 eV, as in HSE06. The band gap in HSE06 is 2.58 eV, and without phonons nothing is absorbed between the two.", "The transition across r²SCAN+rVV10's least direct gap is forbidden or nearly so: its Kane energy 2|p|²/m is under 0.01 eV. The first transition at that point whose mean Kane energy is 1 eV or more lies 2.71 eV higher.", "Some polarisation reaches 1 per μm at 2.71 eV, and at 3.00 eV all of them do, a spread of 0.29 eV. The first polarisation lies at 39° from c and the last along b, 90° apart. In between, the strongest absorption falls back to 0.91 per μm, at 2.88 eV.", "Up to 10 eV, the mean ε₂, smoothed by 0.1 eV, has peaks of 0.62 at 3.5 eV, 3.2 at 5.5 eV and 4.4 at 7.3 eV.", "The mean index rises by 0.0572 from 656 to 486 nm, for an Abbe number of 15.9, which doesn't count, since the crystal absorbs at or near those wavelengths.", "Sunlight (AM1.5G) offers 5.2 mA/cm² above the band gap of 2.58 eV, of which a film 500 nm thick on a mirror, with no reflection at its front, absorbs 2.8. With only the radiative loss of a perfect absorber with that gap, a film's efficiency would be 5.9%. That is as uncertain as the absorption near the edge.", "The shift exceeds the gap that it corrects, so the strength of the absorption near the edge is uncertain. Where that absorption is strong, the index is uncertain too, even at long wavelengths. In a magnet one shift for all transitions is crude, and those within an ion's own shell, which colour many such crystals, are missing. With Pu, spin–orbit coupling could lower the edge by anything from almost nothing to about 1.2 eV, and no value from this spectrum is corrected for that. If p, d or f levels of Pu form a band edge, spin–orbit coupling mixes them, which can brighten a weak or forbidden transition, though not one that parity forbids, and can shrink the spread between polarisations. r²SCAN+rVV10 misplaces the f levels of Pu, so the transitions from or to them are unreliable.", "The remaining notes are on the crystal's structure and ground state.", "The ground state's moments on plutonium are the spins alone, without the orbital moments that spin–orbit coupling brings. The real moments on plutonium, and their order, may be quite different, or they may vanish."]}, "run_times": {"this_property": ["HSE06 single point with band energies, 2 runs (24 atoms, 8 k-points, bands at 4 k-points, spin-polarised): 11 to 28 min each on 32 vCPUs (Intel Xeon).", "PBEsol+U single point, 2 runs (24 atoms, 6 k-points, spin-polarised): 60 to 86 s each on 4 vCPUs (Intel Xeon).", "PBEsol+U search for the lowest filling of the orbitals (24 atoms, 6 k-points, spin-polarised, light settings): 8.5 min on 4 vCPUs (Intel Xeon).", "r²SCAN+rVV10 single point with independent-particle optics, 2 runs (24 atoms, 48 k-points, spin-polarised): 4.5 min (1 k-point for the optics, 90 empty bands) and 78 min (201 empty bands, k·p interpolation between the k-points) on 16 vCPUs (Intel Xeon).", "Together these used 43 vCPU-hours."]}}